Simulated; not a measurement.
{"formula": "Ba3FeN3", "space_group": "P6_3/m", "property": "Bader charges", "method": {"name": "r²SCAN, with Bader's analysis of the density", "program": "our DFT code", "known_error": "In our tests on over 100 crystals, our DFT code's and VASP's mean charges of an element differed by 0.01 e in the median, and by about 0.3 e at most, in perchlorates, where our DFT code's match a calculation with all the electrons."}, "notes": ["A Bader charge is not an oxidation state: in a salt it's usually smaller, and in an alloy it also counts how the atoms share the space.", "Our own script averages the atoms' charges, and gives any maximum of the density on a bond between two like atoms of a non-metal or metalloid to those atoms.", "The remaining notes are on the crystal's structure and ground state.", "r²SCAN can choose the wrong magnetic order, or give one to a crystal that really has none."], "caution": "The crystal's structure or ground state is in some doubt; see the notes after the results.", "values": {"mean_charges_e": {"Ba": 1.24, "Fe": 0.87, "N": -1.5}, "mean_basin_volumes_Å3": {"Ba": 29.4, "Fe": 14.2, "N": 17.6}, "electrons_outside_the_atoms_per_formula_unit": 0.1}, "structure": {"cell": {"a": 8.103, "c": 5.556}, "sites": [["Ba", "6h", 0.3634, 0.0837, 0.25], ["Fe", "2c", "1/3", "2/3", 0.25], ["N", "6h", 0.1294, 0.6823, 0.25]], "relaxed_in": "r²SCAN", "starting_structure": "a calculated one from the Materials Project"}, "ground_state": {"method": "r²SCAN", "program": "our DFT code", "energy_above_hull_meV_per_atom": 0, "magnetic_order": "antiferromagnetic"}, "notes_on_the_results": {"notes": ["The density has maxima away from the nuclei, whose 0.10 electrons per formula unit belong to no atom.", "The remaining notes are on the crystal's structure and ground state.", "Calculated moments can open a gap as narrow as this crystal's in one that is really a metal, as r²SCAN's do in TaSe₂, though a real gap may also be wider."]}, "run_times": {"this_property": ["Our DFT code, r²SCAN single point with Bader charges (14 atoms, 175 k-points, spin-polarised): 36 s on 16 vCPUs (AMD EPYC)."]}}